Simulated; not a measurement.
{"material": "amorphous Zr₀.₆Al₀.₄O₁.₈ on monolayer WS₂", "family": "amorphous insulators on monolayer channels", "design": {"channel": "WS2", "host": "Zr", "guest": "Al", "share": 0.4, "nitrogen": 0}, "what": "one periodic stack of amorphous Zr₀.₆Al₀.₄O₁.₈ and monolayer WS₂, with two interfaces", "formula": "Al16W12Zr24H8O76S24", "method": "A stack is periodic, with one perfect trigonal prismatic sheet of 12 formula units between the two faces of a film of the insulator. The film was melted and quenched alone by the learned potential PET-MAD, with every mass set to 25 u, and four hydrogens on each face, which extra anions balance (two H₂O in an oxide). Restraints kept it within 21 Å, the anions apart, and each hydrogen on an anion near its face. That potential, with D3's dispersion, laid the sheet on the film and set the stack's height. Then r²SCAN+rVV10 relaxed its atoms for up to about eight steps at Γ, and r²SCAN at one other k-point lined up the sheet and the film's middle by the potentials at their atoms. The insulator's edges are medians over 6 cells of the glass alone, which PET-MAD quenched and r²SCAN relaxed. They are from PBE0 with 1/ε∞ of exact exchange, in one snapshot of PET-MAD's zero-point and 300 K vibrations. The sheet is cut from the 2H crystal, as r²SCAN+rVV10 relaxes that. Its edges are the free sheet's in HSE06, each moved as spin–orbit coupling moves r²SCAN's. The code is our DFT code, but for the crystal, the spin–orbit shifts and the glass's ε∞, which are VASP's.", "check_against_measurements": {"summary": "This method failed its check, against 20 barriers for holes by photoemission on MoS₂ and WS₂ of one or more layers. A change of insulator was 1.31 eV off (root mean square), where 0.5 was allowed and predicting no change gives 1.28. The values were 1.0 eV off, and the worst, one each of TiO₂ and ZnO, 2.5 eV. Three changes of channel on silica were 0.95 eV off, against 0.57. Six conduction edges by internal photoemission were from 0.4 eV too low to 1.4 eV too high. These figures are from before hydrogen was tethered to the anions in the melt. The channel's gap, which the barrier for electrons subtracts, is unchecked, as are the density, the permittivity and the bonds.", "properties": {}}, "caveats": ["The barriers rest on the dipoles of the film's faces, which the potential and the assumed amount of hydrogen set, and the standard errors leave that out. The potential feels no long-range field, and nothing keeps a film unpolarised. So a stack's barriers are for the film's middle, between faces whose own can differ by 2 eV. An insulator that is grown on a sheet may meet it quite differently, and its screening of the sheet's gap isn't included.", "A stack has a gap if r²SCAN gives it over 0.3 eV at its one k-point. The others are averaged in, and the mean is unsound if they are the majority.", "By our own rule, a cell is partly crystallised if its cations' strongest Bragg peak is over half a perfect crystal's. Glassy ones have 0.15 to 0.4 of it, and some lie between.", "The hybrid's gaps of these glasses can miss those of real films by about 2 eV either way. Silica's is 9.9 eV against a measured 8.9 (Afanas'ev and Stesmans, 2000).", "The quick quench leaves defects in some films, such as molecules of water, or silicon with under four anions."], "against_photoemission": "This very pair wasn't compared. In the check's ZrO₂ on monolayer WS₂, the barrier for holes is 0.57 eV below one group's measured value. This design may miss by another amount.", "this_stack": {"electron_barrier_ev": 1.94, "hole_barrier_ev": 2.05, "r2scan_gap_at_one_k_point_ev": 2.461}, "mean_of_all_stacks": {"electron_barrier_ev": 1.717, "hole_barrier_ev": 2.273, "percent_with_a_gap": 100.0}, "partly_crystallised": false, "strongest_bragg_peak_of_the_cations": 0.257, "closest_pair_across_without_hydrogen": {"atoms": "S–O", "angstrom": 3.02}, "hydrogens_on_no_anion": 0, "quench_ps": 14.1, "structure_from_learned_potential": {"lattice_angstrom": [[10.97, 0.0, 0.0], [-5.485, 9.5, 0.0], [0.0, 0.0, 24.344]], "sites_fractional": [["W", 0.148, 0.6329, 0.0705], ["S", 0.8161, 0.2998, 0.0064], ["S", 0.8147, 0.3012, 0.1347], ["W", 0.3154, 0.9659, 0.0696], ["S", 0.9825, 0.6329, 0.0057], ["S", 0.9801, 0.6332, 0.1339], ["W", 0.1474, 0.1327, 0.0696], ["S", 0.8148, 0.8005, 0.0056], ["S", 0.8144, 0.7993, 0.1335], ["W", 0.3144, 0.4663, 0.0705], ["S", 0.9808, 0.134, 0.0062], ["S", 0.9818, 0.1325, 0.1347], ["W", 0.4814, 0.8002, 0.0702], ["S", 0.1471, 0.465, 0.0074], ["S", 0.149, 0.4671, 0.1352], ["W", 0.4794, 0.2979, 0.0688], ["S", 0.148, 0.9658, 0.0055], ["S", 0.149, 0.966, 0.1329], ["W", 0.6473, 0.6335, 0.0691], ["S", 0.3135, 0.3003, 0.0054], ["S", 0.3143, 0.2983, 0.1334], ["W", 0.8145, 0.967, 0.0702], ["S", 0.4798, 0.6329, 0.0058], ["S", 0.482, 0.6335, 0.1341], ["W", 0.6483, 0.133, 0.0703], ["S", 0.3141, 0.7982, 0.0059], ["S", 0.3145, 0.8, 0.1343], ["W", 0.8154, 0.4666, 0.0694], ["S", 0.4821, 0.1325, 0.0054], ["S", 0.4809, 0.1338, 0.1338], ["W", 0.9811, 0.7992, 0.0695], ["S", 0.6482, 0.4666, 0.0052], ["S", 0.6456, 0.464, 0.1317], ["W", 0.9815, 0.2994, 0.0712], ["S", 0.6482, 0.9669, 0.0061], ["S", 0.648, 0.9667, 0.1347], ["O", 0.5026, 0.0284, 0.7714], ["O", 0.8719, 0.0905, 0.5545], ["O", 0.6604, 0.8713, 0.4831], ["Zr", 0.5393, 0.5563, 0.4122], ["O", 0.3333, 0.5552, 0.6098], ["O", 0.906, 0.2259, 0.6716], ["O", 0.6481, 0.4006, 0.5341], ["Al", 0.0382, 0.8, 0.531], ["O", 0.4398, 0.3702, 0.4532], ["O", 0.463, 0.8242, 0.5547], ["O", 0.1443, 0.0487, 0.3585], ["Zr", 0.212, 0.9135, 0.3865], ["O", 0.4986, 0.5932, 0.6876], ["O", 0.2507, 0.2829, 0.6609], ["O", 0.1182, 0.8159, 0.4595], ["O", 0.4259, 0.2294, 0.7476], ["Al", 0.5094, 0.4328, 0.5191], ["Al", 0.9843, 0.3009, 0.4084], ["Zr", 0.5502, 0.4318, 0.2924], ["Zr", 0.7777, 0.3393, 0.4971], ["O", 0.2195, 0.7287, 0.3733], ["O", 0.398, 0.3216, 0.5673], ["Zr", 0.4351, 0.794, 0.3497], ["O", 0.5312, 0.2539, 0.3169], ["Al", 0.7329, 0.9189, 0.3133], ["O", 0.9832, 0.5778, 0.6991], ["O", 0.0435, 0.4701, 0.5948], ["O", 0.9778, 0.3369, 0.4818], ["O", 0.0088, 0.4129, 0.7958], ["O", 0.5055, 0.0885, 0.5492], ["Zr", 0.0087, 0.2522, 0.7455], ["O", 0.9212, 0.5532, 0.4795], ["Al", 0.8787, 0.2326, 0.2934], ["Al", 0.445, 0.7227, 0.4909], ["O", 0.1575, 0.1836, 0.4894], ["Zr", 0.8985, 0.7113, 0.2889], ["O", 0.4268, 0.9809, 0.3544], ["O", 0.6054, 0.4193, 0.6592], ["O", 0.1654, 0.7318, 0.5434], ["O", 0.9906, 0.6197, 0.8338], ["Zr", 0.0955, 0.6555, 0.6316], ["O", 0.1405, 0.3094, 0.3791], ["O", 0.3979, 0.4264, 0.249], ["Al", 0.1274, 0.5682, 0.832], ["O", 0.1804, 0.9787, 0.5453], ["O", 0.2552, 0.684, 0.7871], ["O", 0.3367, 0.117, 0.6327], ["Al", 0.9342, 0.2684, 0.6019], ["O", 0.8571, 0.5082, 0.3192], ["Al", 0.7402, 0.0145, 0.4361], ["O", 0.7147, 0.5876, 0.2416], ["O", 0.103, 0.2912, 0.5687], ["Zr", 0.6797, 0.0782, 0.7136], ["Zr", 0.0782, 0.5772, 0.3155], ["Zr", 0.245, 0.4023, 0.3015], ["O", 0.7894, 0.742, 0.6843], ["Zr", 0.3291, 0.9385, 0.5149], ["O", 0.0476, 0.0271, 0.6409], ["O", 0.1169, 0.1604, 0.7601], ["O", 0.2015, 0.4591, 0.717], ["O", 0.3997, 0.4057, 0.3539], ["Al", 0.6496, 0.5764, 0.697], ["O", 0.2977, 0.7604, 0.6575], ["Zr", 0.8747, 0.4909, 0.7645], ["Zr", 0.2023, 0.1586, 0.5868], ["O", 0.2626, 0.5644, 0.4994], ["O", 0.6937, 0.5017, 0.7537], ["Al", 0.7141, 0.7505, 0.5121], ["O", 0.287, 0.6018, 0.3068], ["O", 0.0713, 0.7075, 0.2624], ["O", 0.0274, 0.4882, 0.3964], ["Zr", 0.6578, 0.0188, 0.5531], ["Zr", 0.5027, 0.7637, 0.6377], ["O", 0.6747, 0.7765, 0.5855], ["Zr", 0.837, 0.5644, 0.4028], ["O", 0.8369, 0.2391, 0.3629], ["O", 0.9221, 0.112, 0.4363], ["Al", 0.1964, 0.4781, 0.563], ["O", 0.9815, 0.7393, 0.603], ["O", 0.7353, 0.2919, 0.7517], ["O", 0.4581, 0.6811, 0.4125], ["O", 0.5643, 0.8052, 0.2899], ["O", 0.1833, 0.5579, 0.8964], ["Zr", 0.8777, 0.8487, 0.6197], ["O", 0.2116, 0.9233, 0.7294], ["O", 0.855, 0.8617, 0.3241], ["Zr", 0.3375, 0.8452, 0.7377], ["Al", 0.9996, 0.1876, 0.5033], ["O", 0.8224, 0.096, 0.7661], ["O", 0.6989, 0.1707, 0.2782], ["Al", 0.326, 0.4605, 0.6706], ["O", 0.1508, 0.1929, 0.2687], ["O", 0.3618, 0.8187, 0.4593], ["O", 0.7334, 0.6484, 0.4494], ["O", 0.6594, 0.9628, 0.3719], ["O", 0.0219, 0.9143, 0.2493], ["O", 0.5288, 0.6038, 0.5057], ["O", 0.9955, 0.7438, 0.3654], ["O", 0.8822, 0.0767, 0.2873], ["O", 0.3247, 0.0732, 0.4405], ["O", 0.0398, 0.3839, 0.2806], ["O", 0.7721, 0.2517, 0.5723], ["Al", 0.0187, 0.0288, 0.3021], ["O", 0.6966, 0.3509, 0.4177], ["Zr", 0.2526, 0.2151, 0.419], ["O", 0.5888, 0.1798, 0.6714], ["Zr", 0.1409, 0.6322, 0.4586], ["O", 0.5285, 0.8574, 0.7129], ["Zr", 0.6196, 0.1735, 0.364], ["Al", 0.5965, 0.3146, 0.7211], ["O", 0.6827, 0.1261, 0.4652], ["O", 0.657, 0.9851, 0.6323], ["O", 0.8923, 0.8266, 0.5283], ["O", 0.6762, 0.5776, 0.3501], ["Zr", 0.2404, 0.1179, 0.7132], ["Zr", 0.5345, 0.2495, 0.6053], ["H", 0.197, 0.1888, 0.2358], ["H", 0.6469, 0.1676, 0.246], ["H", 0.0984, 0.9271, 0.226], ["H", 0.6955, 0.6052, 0.2046], ["H", 0.2247, 0.5415, 0.7396], ["H", 0.2815, 0.6061, 0.9048], ["H", 0.4785, 0.1018, 0.7776], ["H", 0.0147, 0.7164, 0.8375]]}, "structure_after_r2scan": {"lattice_angstrom": [[10.97, 0.0, 0.0], [-5.485, 9.5, 0.0], [0.0, 0.0, 24.344]], "sites_fractional": [["W", 0.1717, 0.5831, 0.0727], ["S", 0.8388, 0.2499, 0.0082], ["S", 0.8388, 0.2505, 0.1373], ["W", 0.339, 0.9165, 0.0726], ["S", 0.0055, 0.5826, 0.0077], ["S", 0.0045, 0.5826, 0.1368], ["W", 0.1714, 0.0833, 0.0723], ["S", 0.8388, 0.7501, 0.0077], ["S", 0.84, 0.7514, 0.1359], ["W", 0.3382, 0.4165, 0.0732], ["S", 0.0054, 0.0843, 0.0078], ["S", 0.0046, 0.0833, 0.1368], ["W", 0.5053, 0.7509, 0.0726], ["S", 0.1723, 0.4165, 0.0085], ["S", 0.1719, 0.417, 0.1377], ["W", 0.5047, 0.2495, 0.0725], ["S", 0.1724, 0.9167, 0.008], ["S", 0.1722, 0.9164, 0.1364], ["W", 0.672, 0.5834, 0.0722], ["S", 0.3382, 0.2505, 0.0082], ["S", 0.3377, 0.2489, 0.1372], ["W", 0.8386, 0.9174, 0.0721], ["S", 0.5044, 0.5832, 0.0083], ["S", 0.5059, 0.585, 0.1366], ["W", 0.6721, 0.0835, 0.0728], ["S", 0.3382, 0.7497, 0.0082], ["S", 0.3384, 0.7499, 0.1373], ["W", 0.8385, 0.4166, 0.0723], ["S", 0.5055, 0.0833, 0.0082], ["S", 0.5054, 0.0835, 0.1373], ["W", 0.0055, 0.7493, 0.0721], ["S", 0.6714, 0.4162, 0.0079], ["S", 0.6714, 0.416, 0.1367], ["W", 0.0056, 0.2504, 0.0728], ["S", 0.6716, 0.9173, 0.0079], ["S", 0.6724, 0.9168, 0.1372], ["O", 0.4978, 0.0413, 0.7703], ["O", 0.8638, 0.1114, 0.5526], ["O", 0.6547, 0.8908, 0.4833], ["Zr", 0.5316, 0.5728, 0.4123], ["O", 0.3262, 0.5686, 0.6084], ["O", 0.8984, 0.2404, 0.6693], ["O", 0.6417, 0.4183, 0.5334], ["Al", 0.0299, 0.8126, 0.5296], ["O", 0.4326, 0.3864, 0.4536], ["O", 0.4561, 0.8382, 0.5539], ["O", 0.1369, 0.0643, 0.3579], ["Zr", 0.2061, 0.9291, 0.3851], ["O", 0.4929, 0.6064, 0.6863], ["O", 0.2425, 0.2963, 0.6603], ["O", 0.1101, 0.8313, 0.4575], ["O", 0.4237, 0.2451, 0.7473], ["Al", 0.5025, 0.4506, 0.5193], ["Al", 0.9778, 0.3191, 0.4073], ["Zr", 0.5424, 0.4421, 0.294], ["Zr", 0.7727, 0.3604, 0.4956], ["O", 0.2125, 0.7435, 0.3723], ["O", 0.3922, 0.3384, 0.5674], ["Zr", 0.4281, 0.809, 0.3484], ["O", 0.5198, 0.2657, 0.3217], ["Al", 0.7263, 0.9331, 0.3122], ["O", 0.9776, 0.5906, 0.6979], ["O", 0.0358, 0.484, 0.5927], ["O", 0.9723, 0.3563, 0.4807], ["O", 0.0025, 0.4234, 0.7934], ["O", 0.4978, 0.1039, 0.5478], ["Zr", 0.0047, 0.2653, 0.7425], ["O", 0.9142, 0.574, 0.4788], ["Al", 0.8684, 0.2466, 0.2929], ["Al", 0.4375, 0.7393, 0.4898], ["O", 0.1504, 0.1966, 0.4886], ["Zr", 0.8881, 0.723, 0.284], ["O", 0.4196, 0.994, 0.3541], ["O", 0.6015, 0.4352, 0.6582], ["O", 0.1577, 0.7462, 0.5415], ["O", 0.9825, 0.6239, 0.8359], ["Zr", 0.0885, 0.6688, 0.6302], ["O", 0.1346, 0.3278, 0.3793], ["O", 0.3899, 0.4369, 0.2499], ["Al", 0.1204, 0.5752, 0.8319], ["O", 0.1729, 0.9919, 0.5448], ["O", 0.2462, 0.6949, 0.7868], ["O", 0.3312, 0.1329, 0.6317], ["Al", 0.925, 0.2826, 0.5997], ["O", 0.8434, 0.5235, 0.3159], ["Al", 0.7339, 0.0315, 0.4354], ["O", 0.697, 0.5962, 0.24], ["O", 0.0974, 0.3066, 0.5672], ["Zr", 0.6746, 0.0931, 0.712], ["Zr", 0.0693, 0.594, 0.314], ["Zr", 0.2362, 0.418, 0.3008], ["O", 0.7837, 0.7572, 0.6842], ["Zr", 0.3214, 0.9565, 0.513], ["O", 0.039, 0.0425, 0.6384], ["O", 0.1133, 0.1743, 0.759], ["O", 0.1961, 0.4736, 0.7157], ["O", 0.3916, 0.4222, 0.3544], ["Al", 0.6445, 0.591, 0.6967], ["O", 0.2902, 0.7724, 0.657], ["Zr", 0.8702, 0.5038, 0.764], ["Zr", 0.1953, 0.1733, 0.5858], ["O", 0.2558, 0.58, 0.498], ["O", 0.6897, 0.5156, 0.7528], ["Al", 0.7088, 0.7684, 0.511], ["O", 0.2779, 0.6174, 0.3055], ["O", 0.0578, 0.7137, 0.2571], ["O", 0.0143, 0.5048, 0.395], ["Zr", 0.6487, 0.0348, 0.5524], ["Zr", 0.4961, 0.7773, 0.6363], ["O", 0.6681, 0.7891, 0.5848], ["Zr", 0.8306, 0.5852, 0.4009], ["O", 0.8294, 0.2546, 0.3627], ["O", 0.9154, 0.1305, 0.4358], ["Al", 0.1897, 0.4929, 0.5615], ["O", 0.9732, 0.7514, 0.6019], ["O", 0.7313, 0.3054, 0.7502], ["O", 0.4517, 0.6986, 0.4121], ["O", 0.5574, 0.8198, 0.2885], ["O", 0.1767, 0.5576, 0.8954], ["Zr", 0.8707, 0.8614, 0.6189], ["O", 0.2097, 0.9388, 0.7282], ["O", 0.8475, 0.8734, 0.3197], ["Zr", 0.3318, 0.8566, 0.7372], ["Al", 0.9948, 0.2054, 0.5021], ["O", 0.8184, 0.1096, 0.7637], ["O", 0.6876, 0.183, 0.2796], ["Al", 0.32, 0.4743, 0.6693], ["O", 0.1416, 0.2086, 0.2677], ["O", 0.3536, 0.834, 0.4584], ["O", 0.7285, 0.67, 0.4484], ["O", 0.6535, 0.9751, 0.3715], ["O", 0.0269, 0.9312, 0.2496], ["O", 0.5221, 0.6213, 0.5045], ["O", 0.9917, 0.757, 0.3604], ["O", 0.8763, 0.0927, 0.2878], ["O", 0.3186, 0.0887, 0.4397], ["O", 0.0298, 0.3986, 0.2809], ["O", 0.7621, 0.2682, 0.5707], ["Al", 0.013, 0.0431, 0.3007], ["O", 0.6932, 0.3729, 0.4173], ["Zr", 0.247, 0.2321, 0.4183], ["O", 0.5835, 0.195, 0.6698], ["Zr", 0.1337, 0.6477, 0.4575], ["O", 0.523, 0.8705, 0.7115], ["Zr", 0.6132, 0.1872, 0.367], ["Al", 0.5933, 0.3295, 0.7199], ["O", 0.6735, 0.1445, 0.4611], ["O", 0.6508, 0.9993, 0.6307], ["O", 0.8869, 0.8441, 0.5277], ["O", 0.6669, 0.5929, 0.3505], ["Zr", 0.2395, 0.1339, 0.7126], ["Zr", 0.5302, 0.2664, 0.604], ["H", 0.2048, 0.2063, 0.2408], ["H", 0.6307, 0.1698, 0.2477], ["H", 0.1069, 0.9392, 0.23], ["H", 0.6524, 0.629, 0.2141], ["H", 0.2173, 0.5552, 0.7384], ["H", 0.276, 0.5947, 0.9001], ["H", 0.4736, 0.1143, 0.7773], ["H", 0.001, 0.7167, 0.8453]]}, "definitions": "The barrier for holes is the channel's valence edge less the insulator's, and that for electrons is the insulator's conduction edge less the channel's. By our own rule, the glass's valence edge passes over one filled level for every 20 anions, which in oxides usually puts it 0.2 to 0.7 eV under the highest, and with nitrogen can put it further. Its conduction edge passes over up to as many empty levels that are spread over fewer than ten atoms.", "run_times": ["r²SCAN and HSE06 on the channel in our DFT code, 2 runs (3 to 12 atoms): 22 to 28 s each on 16 vCPUs (AMD EPYC, Intel Xeon).", "melt, quench and vibrations of the glass with PET-MAD, 6 runs (112 atoms): 2,454 to 3,212 s each on 4 vCPUs (AMD EPYC).", "r²SCAN relaxation of the glass in our DFT code, 6 runs (112 atoms): 98 to 473 s each on 16 vCPUs (AMD EPYC, Intel Xeon).", "levels of the glass in our DFT code, once with HSE06 and twice with dielectric-dependent PBE0, 6 runs (112 atoms): 279 to 484 s each on 16 vCPUs (AMD EPYC, Intel Xeon).", "melt and quench of the film with PET-MAD, 16 runs (124 atoms): 737 to 2,290 s each on 4 vCPUs (AMD EPYC, Intel Xeon).", "relaxation of the sheet on the film with PET-MAD and D3, 16 runs (160 atoms): 264 to 735 s each on 4 vCPUs (AMD EPYC, Intel Xeon).", "r²SCAN+rVV10 relaxation of the stack in our DFT code, 16 runs (160 atoms): 63 to 152 s each on 16 vCPUs (AMD EPYC, Intel Xeon)."]}